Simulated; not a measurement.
{"material": "amorphous SiO₂/largely crystalline HfO₂ with an oxide layer of 50% La and 50% Sc", "family": "dipole layers between amorphous silica and largely crystalline hafnia", "design": {"dopant": "La", "codopant": "Sc", "share": 50}, "added_cations_1e14_per_cm2": {"La": 3.63, "Sc": 3.63}, "method": "Learned potentials made this structure. NEP89 quenched the two films, and PET-MAD relaxed them, and then, with every mass set to 25 u, melted the middle of the stack at 5000 K, held it at 3200 K for 4.5 ps, cooled it to 1400 K in 9 ps and then to 100 K, and relaxed it. r²SCAN at 500 eV (PAW, Γ point, dipole correction) then relaxed it for up to 12 steps, towards 0.12 eV/Å. Atoms tagged 0 stayed where the potentials put them, and those tagged 2 moved as one body. The undoped stacks' and crystalline oxides' values were calculated beforehand in the DFT code, with the same PAW files. A threshold shift is the vacuum step of a blank, which is the same stack with a layer of HfO₂, less this stack's.", "check_against_measurements": "This method missed its check: for six elements, differences between mean shifts were 0.32 V off, where 0.25 was allowed and predicting no change gives 0.44. That supports a large change's direction, and not its size. The other quantities are unchecked. Measured with Sc alone, in other stacks: −0.05 V for a whole film of its oxide, with fixed charge taken out (Adachi et al., ECS Transactions 11(4), 157, 2007).", "limits": "There is no silicon channel, gate metal or fixed charge, and the layer was put at the interface by hand. The potentials have no explicit long-range electrostatics. PET-MAD's energies favour large dipoles more than r²SCAN's do, so it probably exaggerates differences between layers. The slab's free faces can set its gap. The melt's height is fixed by an assumed volume for each oxide, which the added thickness mostly repeats.", "note": "This is one small glass. Its step scatters from glass to glass by 0.6 to 1.2 V, depending on the layer, so only the mean of many is a prediction. A state's shares are as the DFT code divides it among the atoms, and another division would give other shares.", "zero_of_the_shifts": "The blank only adds HfO₂ to HfO₂, which should shift nothing, yet its vacuum step lies 0.26 ± 0.05 V from that of the stack with no layer, for an unknown cause. So the zero of these shifts is unsure by about that much, and those from the blank were mostly more negative than the measured ones.", "threshold_shift_of_all_cells_V": {"mean": -0.437, "standard_error": 0.065, "cells": 128, "mean_from_the_stack_with_no_layer": -0.172}, "r2SCAN": {"vacuum_step_hafnia_less_silica_eV": -1.874, "slab_gap_eV": 3.113, "highest_filled_state_shares": {"Si": 0.01, "O": 0.93, "Hf": 0.02, "La": 0.02, "Sc": 0.02}, "lowest_empty_state_shares": {"Si": 0.0, "O": 0.41, "Hf": 0.59, "La": 0.0, "Sc": 0.0}, "threshold_shift_V": 0.713, "largest_force_left_eV_per_angstrom": 0.101, "dopants": {"La": {"effective_coordination_number": 6.12, "oxygen_bond_angstrom": 2.472, "share_of_its_oxygens_on_Si": 0.43, "share_of_its_oxygens_on_Hf": 0.57}, "Sc": {"effective_coordination_number": 4.86, "oxygen_bond_angstrom": 2.091, "share_of_its_oxygens_on_Si": 0.25, "share_of_its_oxygens_on_Hf": 0.62}}, "Si_O_Si_bridges": 45, "oxygens_on_one_Si": 7, "O_O_bonds": 0}, "structure_from_the_learned_potentials": {"cell_angstrom": [10.5, 10.5, 29.0], "elements": "Si Si O O Si O Si O Si Si O O O O O O Si O O Si O O Si O O O O O Si O O O O Si O O Si Si O O Si O Si Si O O Si Si O O O O O O Si O O O O O O O Si O O Si O Si Si O O Si O O O O O O Hf O Hf O O O Hf O O O O O O O Hf O O Hf O O O Hf O Hf Hf Hf Hf O Hf O Hf Hf O Hf O O O O O Hf O O Hf Hf O O Hf Hf O O O O O O O O O Hf Hf O O O Hf O Hf Hf O La Sc O O Sc O La La O O O O O Sc Sc O La O O", "tags": "01010000111000011101111001001111111001100001110001010110001110011110111022211112211121111122122211112122122121122121211221212111121112221121111211111111111111111111", "positions_angstrom": [[4.026, 0.804, 6.143], [8.227, 2.452, 12.057], [7.85, 9.579, 5.297], [7.654, 6.723, 10.057], [6.425, 9.243, 6.055], [7.815, 1.216, 8.511], [9.622, 6.257, 5.972], [5.628, 2.714, 8.791], [4.737, 7.803, 10.81], [2.835, 2.455, 10.713], [1.242, 5.3, 11.641], [0.784, 2.546, 5.452], [5.471, 4.987, 5.504], [0.204, 5.222, 5.272], [9.85, 6.064, 7.591], [5.26, 7.589, 9.285], [6.736, 1.848, 9.561], [1.934, 9.976, 9.635], [6.724, 6.075, 7.564], [6.387, 6.418, 9.101], [10.174, 4.545, 9.698], [3.65, 3.784, 10.278], [10.181, 4.797, 11.315], [9.876, 7.841, 5.626], [8.093, 5.905, 5.463], [4.271, 9.335, 11.059], [2.8, 4.302, 5.392], [1.184, 4.244, 7.465], [7.859, 6.906, 11.689], [6.016, 0.602, 10.304], [1.67, 6.141, 9.16], [2.278, 1.968, 9.273], [3.153, 1.197, 17.307], [4.723, 4.017, 9.087], [5.7, 5.108, 9.727], [3.598, 0.368, 7.677], [8.024, 10.09, 8.421], [1.925, 6.478, 10.734], [5.965, 7.536, 11.817], [4.524, 2.376, 5.987], [1.084, 0.961, 5.756], [5.212, 10.276, 5.671], [9.383, 9.387, 5.867], [8.808, 9.874, 11.394], [9.55, 3.431, 11.992], [3.856, 1.404, 11.496], [1.238, 4.073, 5.853], [2.177, 0.593, 8.465], [4.113, 4.438, 7.644], [8.415, 0.806, 12.064], [6.049, 7.687, 5.656], [3.474, 6.792, 11.127], [2.629, 0.649, 5.275], [8.261, 9.569, 9.908], [2.136, 8.864, 13.873], [6.734, 9.429, 7.657], [9.28, 9.691, 7.472], [1.032, 0.646, 7.343], [7.444, 2.782, 10.67], [9.379, 6.152, 11.715], [1.142, 7.876, 10.957], [10.432, 10.447, 5.174], [4.257, 4.004, 6.087], [1.668, 2.634, 11.763], [7.364, 2.792, 13.389], [1.327, 9.44, 11.034], [10.39, 10.105, 11.289], [0.467, 5.274, 8.485], [4.997, 0.229, 11.507], [8.339, 8.502, 12.174], [4.745, 9.724, 18.117], [6.55, 6.152, 5.97], [5.35, 9.943, 23.014], [7.816, 8.524, 21.671], [2.801, 10.067, 23.127], [7.365, 8.358, 17.789], [8.289, 3.69, 16.252], [0.057, 1.778, 21.07], [3.817, 1.321, 19.184], [10.324, 10.095, 23.17], [9.652, 1.52, 22.817], [2.242, 6.723, 19.449], [10.423, 7.957, 21.015], [0.4, 2.196, 18.108], [9.419, 4.858, 22.684], [3.655, 8.572, 14.385], [2.706, 8.294, 17.259], [7.821, 6.514, 15.652], [3.947, 1.189, 14.929], [10.483, 4.88, 20.97], [2.912, 6.724, 23.055], [7.84, 4.672, 21.5], [6.713, 3.082, 17.361], [0.416, 3.183, 22.964], [8.285, 6.55, 23.145], [6.572, 10.128, 21.444], [5.69, 9.779, 15.791], [7.46, 10.178, 19.613], [8.969, 0.045, 17.683], [10.215, 10.112, 16.073], [5.38, 1.468, 21.208], [3.644, 8.382, 19.15], [4.055, 8.406, 22.566], [1.745, 3.179, 21.438], [6.716, 10.351, 17.579], [2.568, 8.434, 21.151], [1.457, 10.13, 21.521], [10.442, 1.384, 15.223], [4.107, 1.22, 22.818], [9.61, 1.361, 19.158], [7.15, 1.301, 16.246], [9.477, 8.199, 22.722], [0.225, 6.61, 23.026], [5.131, 8.574, 20.807], [2.646, 4.972, 21.21], [5.778, 1.505, 18.429], [5.633, 1.91, 23.826], [3.713, 5.012, 19.033], [8.104, 6.785, 19.928], [8.503, 3.13, 23.526], [6.781, 6.498, 21.628], [8.748, 4.894, 19.415], [7.891, 1.04, 22.096], [8.262, 2.899, 19.146], [4.175, 5.107, 22.72], [6.492, 6.664, 17.193], [10.329, 8.372, 17.821], [9.297, 8.904, 14.936], [7.131, 5.028, 18.172], [3.331, 3.184, 22.889], [9.694, 4.896, 14.335], [4.798, 3.815, 17.874], [2.364, 3.622, 15.038], [5.404, 6.936, 23.002], [2.585, 1.316, 21.297], [1.539, 6.634, 21.457], [8.943, 8.685, 19.272], [10.217, 10.112, 20.097], [5.863, 4.463, 23.506], [5.186, 5.252, 20.966], [3.704, 9.94, 16.214], [0.75, 6.316, 15.854], [1.095, 6.821, 17.714], [6.692, 2.977, 22.586], [10.218, 5.4, 18.245], [6.33, 8.168, 14.121], [9.847, 6.872, 14.482], [5.147, 6.648, 15.694], [2.587, 5.229, 17.361], [6.047, 1.457, 14.552], [1.313, 7.513, 13.742], [1.776, 1.661, 13.745], [0.056, 3.714, 16.279], [4.819, 6.736, 18.596], [2.66, 10.191, 19.6], [5.621, 3.27, 15.52], [1.675, 9.855, 15.143], [5.731, 0.106, 12.938], [3.761, 2.868, 16.236], [7.784, 4.641, 14.532], [2.921, 3.098, 19.591], [2.987, 6.031, 15.049], [7.428, 6.208, 13.124], [2.052, 9.803, 12.508]]}, "structure_after_r2SCAN": {"cell_angstrom": [10.5, 10.5, 29.0], "elements": "Si Si O O Si O Si O Si Si O O O O O O Si O O Si O O Si O O O O O Si O O O O Si O O Si Si O O Si O Si Si O O Si Si O O O O O O Si O O O O O O O Si O O Si O Si Si O O Si O O O O O O Hf O Hf O O O Hf O O O O O O O Hf O O Hf O O O Hf O Hf Hf Hf Hf O Hf O Hf Hf O Hf O O O O O Hf O O Hf Hf O O Hf Hf O O O O O O O O O Hf Hf O O O Hf O Hf Hf O La Sc O O Sc O La La O O O O O Sc Sc O La O O", "tags": "01010000111000011101111001001111111001100001110001010110001110011110111022211112211121111122122211112122122121122121211221212111121112221121111211111111111111111111", "positions_angstrom": [[4.026, 0.804, 6.143], [8.215, 2.476, 12.043], [7.85, 9.579, 5.297], [7.619, 6.798, 10.008], [6.425, 9.243, 6.055], [7.815, 1.216, 8.511], [9.622, 6.257, 5.972], [5.628, 2.714, 8.791], [4.684, 7.857, 10.753], [2.818, 2.499, 10.667], [1.2, 5.365, 11.656], [0.784, 2.546, 5.452], [5.471, 4.987, 5.504], [0.204, 5.222, 5.272], [9.85, 6.064, 7.591], [5.19, 7.586, 9.233], [6.739, 1.854, 9.55], [1.909, 9.98, 9.61], [6.724, 6.075, 7.564], [6.352, 6.445, 9.079], [10.183, 4.538, 9.7], [3.653, 3.821, 10.262], [10.156, 4.818, 11.311], [9.876, 7.841, 5.626], [8.093, 5.905, 5.463], [4.21, 9.387, 10.99], [2.8, 4.302, 5.392], [1.184, 4.244, 7.465], [7.812, 6.939, 11.637], [6.0, 0.621, 10.287], [1.655, 6.159, 9.159], [2.281, 1.984, 9.238], [3.093, 1.335, 17.198], [4.737, 4.028, 9.08], [5.704, 5.124, 9.725], [3.598, 0.368, 7.677], [8.024, 10.09, 8.421], [1.88, 6.525, 10.728], [5.929, 7.634, 11.747], [4.524, 2.376, 5.987], [1.084, 0.961, 5.756], [5.212, 10.276, 5.671], [9.383, 9.387, 5.867], [8.775, 9.898, 11.387], [9.547, 3.44, 11.995], [3.814, 1.447, 11.467], [1.238, 4.073, 5.853], [2.177, 0.593, 8.465], [4.113, 4.438, 7.644], [8.387, 0.826, 12.079], [6.049, 7.687, 5.656], [3.428, 6.851, 11.119], [2.629, 0.649, 5.275], [8.217, 9.575, 9.914], [2.071, 8.979, 13.817], [6.734, 9.429, 7.657], [9.28, 9.691, 7.472], [1.032, 0.646, 7.343], [7.454, 2.793, 10.647], [9.315, 6.157, 11.666], [1.078, 7.906, 10.932], [10.432, 10.447, 5.174], [4.257, 4.004, 6.087], [1.625, 2.718, 11.673], [7.33, 2.84, 13.349], [1.275, 9.477, 10.998], [10.352, 10.153, 11.236], [0.467, 5.274, 8.485], [4.947, 0.266, 11.46], [8.331, 8.515, 12.172], [4.679, 9.834, 17.972], [6.55, 6.152, 5.97], [5.227, 10.115, 22.9], [7.693, 8.696, 21.557], [2.678, 10.239, 23.013], [7.299, 8.504, 17.681], [8.219, 3.846, 16.196], [-0.089, 1.964, 20.959], [3.725, 1.508, 19.079], [10.2, 10.267, 23.056], [9.529, 1.692, 22.703], [2.155, 6.883, 19.342], [10.261, 8.091, 20.89], [0.325, 2.278, 17.994], [9.296, 5.03, 22.57], [3.591, 8.693, 14.318], [2.608, 8.449, 17.157], [7.754, 6.656, 15.553], [3.894, 1.319, 14.826], [10.361, 5.052, 20.863], [2.789, 6.896, 22.941], [7.717, 4.844, 21.386], [6.634, 3.231, 17.277], [0.292, 3.355, 22.85], [8.162, 6.722, 23.031], [6.449, 10.3, 21.33], [5.646, 9.951, 15.661], [7.367, 10.327, 19.516], [8.878, 0.176, 17.596], [10.15, 10.267, 15.998], [5.257, 1.64, 21.094], [3.558, 8.536, 19.023], [3.932, 8.578, 22.451], [1.622, 3.351, 21.324], [6.643, 10.496, 17.482], [2.445, 8.606, 21.037], [1.334, 10.302, 21.407], [10.371, 1.52, 15.125], [3.984, 1.392, 22.704], [9.513, 1.51, 19.051], [7.1, 1.455, 16.179], [9.354, 8.371, 22.608], [0.102, 6.782, 22.912], [5.02, 8.729, 20.704], [2.522, 5.144, 21.096], [5.692, 1.643, 18.343], [5.51, 2.082, 23.712], [3.627, 5.169, 18.907], [7.989, 6.942, 19.823], [8.38, 3.302, 23.412], [6.658, 6.67, 21.513], [8.651, 5.055, 19.314], [7.768, 1.212, 21.982], [8.184, 3.06, 19.044], [4.052, 5.279, 22.605], [6.427, 6.814, 17.094], [10.254, 8.525, 17.747], [9.238, 9.066, 14.867], [7.035, 5.181, 18.073], [3.208, 3.356, 22.774], [9.591, 5.028, 14.253], [4.695, 3.949, 17.767], [2.3, 3.744, 14.944], [5.28, 7.108, 22.887], [2.462, 1.488, 21.182], [1.415, 6.806, 21.342], [8.854, 8.835, 19.174], [10.165, 10.267, 19.994], [5.74, 4.635, 23.392], [5.074, 5.391, 20.859], [3.65, 10.078, 16.107], [0.648, 6.436, 15.775], [1.009, 6.976, 17.61], [6.569, 3.149, 22.472], [10.139, 5.551, 18.167], [6.273, 8.282, 14.031], [9.744, 6.994, 14.415], [5.072, 6.788, 15.606], [2.51, 5.4, 17.246], [5.996, 1.537, 14.479], [1.241, 7.634, 13.694], [1.701, 1.781, 13.662], [-0.007, 3.881, 16.195], [4.747, 6.887, 18.5], [2.622, 10.362, 19.5], [5.584, 3.397, 15.417], [1.609, 9.988, 15.066], [5.677, 0.14, 12.89], [3.714, 2.984, 16.108], [7.678, 4.725, 14.454], [2.811, 3.27, 19.486], [2.914, 6.152, 14.946], [7.318, 6.229, 13.038], [2.005, 9.889, 12.445]]}, "run_times": ["melt and quench of 2 cells with the learned potential PET-MAD, 64 runs (164 atoms): 2,180 to 5,998 s each on 4 vCPUs (AMD EPYC, Intel Xeon).", "r²SCAN relaxation, 128 runs (164 atoms): 141 to 934 s each on 16 vCPUs (AMD EPYC, Intel Xeon).", "HSE06 single point, 4 runs (164 atoms): 595 to 769 s each on 16 vCPUs (AMD EPYC, Intel Xeon)."]}